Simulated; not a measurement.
{"formula": "C20H20CoN2O8", "space_group": "P-1", "property": "band gap", "method": {"name": "HSE06, without phonons or spin–orbit coupling", "program": "dft", "known_error": "In our tests on 44 magnetic insulators of 3d metals, HSE06 missed the measured gap, mostly an edge of absorption, by 0.7 eV on average, and was usually too wide."}, "notes": ["Whether the gap is direct is judged in the zone of the magnetic cell, which is twice as large as the crystal's primitive cell and folds its bands.", "Excitations within a partly filled d shell can absorb light far below this gap.", "The remaining notes are on the crystal's structure and ground state.", "r²SCAN+rVV10 can choose the wrong magnetic order, or give one to a crystal that really has none."], "structure": {"cell": {"a": 5.604, "b": 7.963, "c": 10.545, "alpha": 105.79, "beta": 96.35, "gamma": 98.38}, "sites": [["N", "2i", 0.0036, 0.1942, 0.1842], ["H", "2i", 0.1299, 0.7733, 0.3893], ["H", "2i", 0.1309, 0.9891, 0.6071], ["H", "2i", 0.2375, 0.5589, 0.2482], ["H", "2i", 0.2563, 0.2398, 0.945], ["H", "2i", 0.3188, 0.7344, 0.8786], ["H", "2i", 0.3305, 0.5173, 0.6673], ["H", "2i", 0.3267, 0.1441, 0.2674], ["H", "2i", 0.3406, 0.3512, 0.4884], ["H", "2i", 0.3846, 0.5436, 0.1064], ["H", "2i", 0.4511, 0.111, 0.9289], ["Co", "1a", 0, 0, 0], ["C", "2i", 0.0019, 0.4372, 0.4343], ["C", "2i", 0.1274, 0.7184, 0.1249], ["C", "2i", 0.1752, 0.7115, 0.795], ["C", "2i", 0.1818, 0.5903, 0.6739], ["C", "2i", 0.184, 0.2218, 0.2866], ["C", "2i", 0.1898, 0.3397, 0.4111], ["C", "2i", 0.2935, 0.8706, 0.4371], ["C", "2i", 0.2925, 0.9925, 0.5595], ["C", "2i", 0.3204, 0.6351, 0.1873], ["C", "2i", 0.5035, 0.8773, 0.3773], ["O", "2i", 0.0886, 0.36, 0.8964], ["O", "2i", 0.2055, 0.8607, 0.0975], ["O", "2i", 0.3257, 0.1493, 0.9815], ["O", "2i", 0.4698, 0.2399, 0.7394]], "relaxed_in": "r²SCAN+rVV10", "starting_structure": "a measured one from the Crystallography Open Database"}, "values": {"band_gap_eV": 2.63, "gap_type": "indirect, but nearly direct", "least_direct_gap_eV": 2.65}, "ground_state": {"method": "r²SCAN+rVV10", "program": "dft", "energy_above_hull_meV_per_atom": 193, "band_gap_eV": 1.32, "magnetic_order": "antiferromagnetic"}, "notes_on_the_results": {"notes": ["The remaining notes are on the crystal's structure and ground state.", "Its volume ends 6% smaller than in the measured structure from which it began. The calculation leaves out thermal and zero-point expansion."]}, "run_times": {"this_property": ["HSE06 single point with band energies (102 atoms, 8 k-points, bands at 6 k-points, spin-polarised): 3.0 min on 32 vCPUs (AMD EPYC)."]}}